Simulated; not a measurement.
{"material": "amorphous SiO₂/largely crystalline HfO₂ with an oxide layer of 75% Dy and 25% Ti", "family": "dipole layers between amorphous silica and largely crystalline hafnia", "design": {"dopant": "Dy", "codopant": "Ti", "share": 25}, "added_cations_1e14_per_cm2": {"Dy": 5.44, "Ti": 1.81}, "method": "Learned potentials made this structure. NEP89 quenched the two films, and PET-MAD relaxed them, and then, with every mass set to 25 u, melted the middle of the stack at 5000 K, held it at 3200 K for 4.5 ps, cooled it to 1400 K in 9 ps and then to 100 K, and relaxed it. r²SCAN in our DFT code at 500 eV (PAW, Γ point, dipole correction) then relaxed it for up to 12 steps, towards 0.12 eV/Å. Atoms tagged 0 stayed where the potentials put them, and those tagged 2 moved as one body. The undoped stacks' and crystalline oxides' values were calculated beforehand in our DFT code, with the same PAW files. A threshold shift is the vacuum step of a blank, which is the same stack with a layer of HfO₂, less this stack's. The learned potential is poor for open 4f shells, so it melted Y in place of Dy, and only the DFT relaxation tells the two apart. There Dy is trivalent, with its 4f electrons held in the core, so their levels are left out of the gap.", "check_against_measurements": "This method missed its check: for six elements, differences between mean shifts were 0.32 V off, where 0.25 was allowed and predicting no change gives 0.44. That supports a large change's direction, and not its size. The other quantities are unchecked. Measured with Dy alone, in other stacks: about −0.25 V from a 1 nm cap, of which an unknown share reached the interface (Van Elshocht et al., Journal of Vacuum Science and Technology B 27, 209, 2009). Measured with Ti alone, in other stacks: about +0.25 V for 1 nm of its oxide (Maeng et al., Applied Physics Letters 96, 082905, 2010).", "limits": "There is no silicon channel, gate metal or fixed charge, and the layer was put at the interface by hand. The potentials have no explicit long-range electrostatics. PET-MAD's energies favour large dipoles more than r²SCAN's do, so it probably exaggerates differences between layers. The slab's free faces can set its gap. The melt's height is fixed by an assumed volume for each oxide, which the added thickness mostly repeats.", "note": "This is one small glass. Its step scatters from glass to glass by 0.6 to 1.2 V, depending on the layer, so only the mean of many is a prediction. A state's shares are as our DFT code divides it among the atoms, and another division would give other shares.", "caution": "Some of these results are doubtful; see the notes after them.", "zero_of_the_shifts": "The blank only adds HfO₂ to HfO₂, which should shift nothing, yet its vacuum step lies 0.26 ± 0.05 V from that of the stack with no layer, for an unknown cause. So the zero of these shifts is unsure by about that much, and those from the blank were mostly more negative than the measured ones. This layer's mean shift is negative from the blank and positive from the stack with no layer, so the calculation doesn't show which way it moves a threshold.", "threshold_shift_of_all_cells_V": {"mean": -0.188, "standard_error": 0.069, "cells": 127, "mean_from_the_stack_with_no_layer": 0.077}, "r2SCAN": {"vacuum_step_hafnia_less_silica_eV": -1.422, "slab_gap_eV": 3.826, "highest_filled_state_shares": {"O": 0.94, "Si": 0.0, "Hf": 0.06, "Dy": 0.0, "Ti": 0.0}, "lowest_empty_state_shares": {"O": 0.23, "Si": 0.0, "Hf": 0.05, "Dy": 0.02, "Ti": 0.7}, "threshold_shift_V": 0.446, "largest_force_left_eV_per_angstrom": 0.097, "dopants": {"Dy": {"effective_coordination_number": 5.36, "oxygen_bond_angstrom": 2.254, "share_of_its_oxygens_on_Si": 0.33, "share_of_its_oxygens_on_Hf": 0.62}, "Ti": {"effective_coordination_number": 4.48, "oxygen_bond_angstrom": 1.889, "share_of_its_oxygens_on_Si": 0.1, "share_of_its_oxygens_on_Hf": 0.7}}, "Si_O_Si_bridges": 43, "oxygens_on_one_Si": 10, "O_O_bonds": 0}, "structure_from_the_learned_potentials": {"cell_angstrom": [10.5, 10.5, 29.0], "elements": "O O O O O O Si O Si Si Si O O O O O Si Si Si O O O O O O Si Si Si O O O Si O O O O Si O O O O Si O O O O Si Si O O Si Si O O Si O O O O O Si Si Si Si O O O Si O O O Si O O Hf O O Hf O Hf O O O Hf O Hf O O O O Hf O Hf Hf Hf Hf O O O O O O Hf O O O Hf O Hf O O O O Hf O O Hf Hf O O O Hf O O Hf O Hf O O O Hf Hf O O O Hf Hf O O O O Hf O O O Dy Dy Dy O Dy O O Ti O O O O Dy O Dy O O Ti O O", "tags": "101110011011010001010010011000100001011110010000100011110011111001010101211122122221221112212111211211222111121122221212211221122111221221112221111111111111111111111", "positions_angstrom": [[8.017, 2.729, 9.651], [5.072, 6.774, 6.341], [7.762, 5.625, 9.342], [8.164, 4.465, 11.596], [1.833, 8.684, 11.522], [7.881, 7.636, 6.003], [1.552, 8.604, 6.346], [7.935, 2.508, 13.274], [3.995, 5.802, 9.61], [4.148, 9.952, 6.178], [7.952, 0.874, 13.376], [5.498, 6.162, 10.041], [2.979, 3.093, 6.248], [1.191, 9.808, 14.434], [3.766, 5.393, 8.07], [9.77, 1.144, 8.435], [4.413, 2.364, 6.479], [7.151, 9.691, 10.835], [8.202, 1.289, 8.839], [3.179, 4.619, 10.388], [1.189, 4.68, 7.83], [5.832, 3.13, 6.171], [0.911, 0.759, 11.992], [2.469, 7.542, 7.21], [9.342, 5.638, 5.282], [1.951, 7.248, 10.788], [4.418, 0.312, 11.659], [9.357, 4.074, 5.729], [6.7, 7.83, 8.195], [0.802, 9.751, 7.209], [0.797, 6.721, 9.827], [0.252, 5.694, 8.691], [4.373, 0.968, 5.631], [9.897, 6.681, 7.69], [2.63, 5.498, 5.747], [7.4, 8.072, 10.632], [3.447, 0.871, 8.632], [6.659, 0.416, 14.248], [0.443, 9.835, 9.774], [4.767, 3.207, 14.932], [2.208, 6.262, 12.115], [7.42, 2.819, 6.451], [1.883, 1.278, 8.449], [1.478, 3.807, 12.581], [0.444, 3.66, 5.641], [4.423, 2.023, 8.068], [1.805, 4.212, 6.373], [0.62, 0.262, 8.449], [4.864, 1.641, 12.473], [3.784, 10.035, 7.771], [9.432, 7.019, 6.15], [6.34, 7.835, 6.617], [3.796, 9.994, 12.954], [9.98, 4.576, 9.602], [6.854, 6.942, 9.565], [3.3, 7.24, 9.937], [8.34, 2.939, 5.043], [7.462, 1.465, 7.384], [7.906, 0.083, 11.967], [3.625, 0.645, 10.251], [2.683, 4.628, 11.938], [8.444, 4.288, 9.999], [4.862, 4.586, 14.104], [3.541, 6.37, 6.796], [8.438, 3.956, 7.127], [7.594, 10.465, 9.481], [2.795, 9.296, 5.473], [7.803, 4.124, 13.127], [5.598, 9.187, 6.053], [9.952, 9.009, 12.22], [0.24, 7.899, 5.606], [0.59, 9.839, 11.385], [7.77, 3.018, 21.939], [6.586, 8.139, 19.482], [2.724, 6.57, 19.762], [8.665, 8.255, 15.018], [7.769, 10.019, 21.939], [3.931, 1.264, 22.436], [0.574, 0.044, 19.506], [1.266, 6.513, 23.531], [7.813, 1.266, 23.896], [10.298, 6.515, 22.137], [10.297, 3.015, 22.139], [7.913, 3.183, 19.697], [2.56, 4.764, 23.907], [1.266, 3.013, 23.532], [10.28, 5.773, 16.322], [4.248, 5.99, 14.752], [8.747, 1.32, 20.225], [7.813, 4.765, 23.894], [6.52, 3.012, 23.526], [3.688, 8.276, 20.348], [9.183, 4.764, 22.424], [2.559, 2.965, 19.849], [5.152, 4.541, 18.376], [7.656, 9.804, 19.8], [0.12, 1.263, 23.952], [3.474, 1.227, 20.237], [6.368, 8.013, 16.203], [5.373, 1.262, 23.957], [5.462, 0.638, 16.445], [0.697, 7.35, 14.043], [1.266, 10.012, 23.532], [0.119, 4.765, 23.953], [2.519, 6.517, 21.95], [6.017, 5.392, 16.785], [0.127, 7.1, 17.894], [8.995, 4.791, 20.293], [4.84, 1.196, 18.234], [10.296, 10.013, 22.14], [0.773, 3.385, 15.232], [3.149, 10.335, 18.05], [5.044, 10.013, 22.144], [6.52, 6.512, 23.525], [2.56, 1.267, 23.908], [5.373, 8.262, 23.957], [4.707, 1.257, 14.494], [9.183, 1.264, 22.424], [1.303, 5.53, 18.611], [2.518, 3.018, 21.948], [7.77, 6.517, 21.939], [4.681, 7.094, 16.41], [2.85, 1.042, 15.2], [2.561, 8.266, 23.906], [3.932, 8.263, 22.434], [9.032, 8.241, 20.345], [7.774, 6.643, 19.839], [5.373, 4.763, 23.957], [7.812, 8.265, 23.893], [9.023, 2.845, 18.049], [2.366, 9.799, 19.847], [1.915, 10.076, 16.421], [0.119, 8.262, 23.954], [5.044, 3.013, 22.144], [8.644, 6.8, 18.002], [6.52, 10.012, 23.526], [9.184, 8.263, 22.423], [6.517, 5.001, 19.707], [5.977, 0.26, 19.449], [3.991, 6.37, 18.166], [5.044, 6.512, 22.142], [3.931, 4.763, 22.435], [2.518, 10.019, 21.95], [3.646, 4.717, 20.243], [9.252, 0.417, 14.26], [2.724, 8.247, 13.705], [0.36, 3.793, 17.279], [0.428, 5.172, 14.133], [6.202, 2.774, 18.566], [0.973, 1.583, 13.994], [4.044, 4.449, 12.737], [1.375, 8.014, 19.342], [10.113, 8.824, 14.047], [5.584, 9.817, 11.104], [8.554, 10.324, 18.01], [6.414, 4.8, 13.657], [8.803, 4.928, 14.12], [7.452, 9.9, 16.087], [0.617, 8.609, 16.796], [7.976, 6.312, 15.913], [0.854, 2.614, 19.1], [0.491, 1.001, 16.9], [10.014, 1.064, 18.489], [3.672, 3.034, 18.15], [3.35, 8.491, 15.79]]}, "structure_after_r2SCAN": {"cell_angstrom": [10.5, 10.5, 29.0], "elements": "O O O O O O Si O Si Si Si O O O O O Si Si Si O O O O O O Si Si Si O O O Si O O O O Si O O O O Si O O O O Si Si O O Si Si O O Si O O O O O Si Si Si Si O O O Si O O O Si O O Hf O O Hf O Hf O O O Hf O Hf O O O O Hf O Hf Hf Hf Hf O O O O O O Hf O O O Hf O Hf O O O O Hf O O Hf Hf O O O Hf O O Hf O Hf O O O Hf Hf O O O Hf Hf O O O O Hf O O O Dy Dy Dy O Dy O O Ti O O O O Dy O Dy O O Ti O O", "tags": "101110011011010001010010011000100001011110010000100011110011111001010101211122122221221112212111211211222111121122221212211221122111221221112221111111111111111111111", "positions_angstrom": [[8.015, 2.717, 9.636], [5.072, 6.774, 6.341], [7.767, 5.588, 9.284], [8.102, 4.408, 11.564], [1.915, 8.664, 11.474], [7.881, 7.636, 6.003], [1.552, 8.604, 6.346], [8.074, 2.341, 13.201], [4.059, 5.807, 9.585], [4.148, 9.952, 6.178], [8.017, 0.714, 13.334], [5.547, 6.152, 10.057], [2.979, 3.093, 6.248], [1.25, 9.493, 14.407], [3.766, 5.393, 8.07], [9.77, 1.144, 8.435], [4.413, 2.364, 6.479], [7.202, 9.631, 10.78], [8.202, 1.289, 8.839], [3.268, 4.604, 10.332], [1.189, 4.68, 7.83], [5.832, 3.13, 6.171], [0.927, 0.655, 12.11], [2.469, 7.542, 7.21], [9.342, 5.638, 5.282], [2.064, 7.246, 10.719], [4.473, 0.235, 11.617], [9.357, 4.074, 5.729], [6.7, 7.83, 8.195], [0.802, 9.751, 7.209], [0.869, 6.69, 9.821], [0.252, 5.694, 8.691], [4.373, 0.968, 5.631], [9.897, 6.681, 7.69], [2.63, 5.498, 5.747], [7.481, 8.02, 10.599], [3.447, 0.871, 8.632], [6.702, 0.249, 14.152], [0.469, 9.851, 9.785], [4.737, 2.96, 14.88], [2.487, 6.292, 12.026], [7.42, 2.819, 6.451], [1.883, 1.278, 8.449], [1.558, 3.887, 12.494], [0.444, 3.66, 5.641], [4.423, 2.023, 8.068], [1.805, 4.212, 6.373], [0.62, 0.262, 8.449], [4.94, 1.539, 12.442], [3.784, 10.035, 7.771], [9.432, 7.019, 6.15], [6.34, 7.835, 6.617], [3.881, 9.893, 12.926], [9.982, 4.587, 9.62], [6.892, 6.917, 9.541], [3.377, 7.27, 9.82], [8.34, 2.939, 5.043], [7.462, 1.465, 7.384], [8.007, -0.03, 11.905], [3.649, 0.594, 10.236], [2.817, 4.617, 11.888], [8.444, 4.27, 9.978], [4.91, 4.336, 14.066], [3.541, 6.37, 6.796], [8.438, 3.956, 7.127], [7.605, 10.442, 9.439], [2.795, 9.296, 5.473], [7.868, 3.949, 13.085], [5.598, 9.187, 6.053], [10.024, 8.86, 12.168], [0.24, 7.899, 5.606], [0.64, 9.778, 11.394], [7.821, 2.58, 21.797], [6.62, 7.762, 19.373], [2.752, 6.16, 19.641], [8.723, 7.962, 14.909], [7.82, 9.581, 21.797], [3.982, 0.826, 22.294], [0.692, -0.335, 19.28], [1.316, 6.075, 23.389], [7.864, 0.828, 23.754], [10.348, 6.077, 21.995], [10.348, 2.577, 21.997], [7.94, 2.742, 19.569], [2.611, 4.326, 23.765], [1.317, 2.575, 23.39], [10.315, 5.53, 16.269], [4.28, 5.718, 14.72], [8.838, 0.896, 20.093], [7.864, 4.328, 23.752], [6.571, 2.575, 23.384], [3.757, 7.846, 20.212], [9.234, 4.326, 22.281], [2.617, 2.536, 19.71], [5.186, 4.162, 18.242], [7.735, 9.401, 19.659], [0.17, 0.826, 23.81], [3.551, 0.814, 20.116], [6.419, 7.73, 16.073], [5.424, 0.825, 23.815], [5.52, 0.287, 16.331], [0.794, 7.092, 13.902], [1.317, 9.575, 23.39], [0.17, 4.327, 23.811], [2.57, 6.079, 21.808], [6.077, 5.103, 16.716], [0.095, 6.817, 17.888], [9.026, 4.349, 20.132], [4.921, 0.821, 18.124], [10.347, 9.575, 21.998], [0.883, 3.147, 15.258], [3.276, 9.92, 17.962], [5.095, 9.576, 22.002], [6.571, 6.074, 23.383], [2.611, 0.829, 23.766], [5.424, 7.824, 23.815], [4.717, 0.997, 14.434], [9.234, 0.826, 22.282], [1.272, 5.211, 18.537], [2.569, 2.58, 21.806], [7.822, 6.08, 21.796], [4.747, 6.794, 16.353], [2.893, 0.716, 15.208], [2.612, 7.828, 23.763], [3.983, 7.825, 22.292], [9.107, 7.785, 20.169], [7.752, 6.22, 19.703], [5.424, 4.325, 23.814], [7.863, 7.827, 23.751], [9.043, 2.419, 17.921], [2.452, 9.384, 19.733], [1.997, 9.698, 16.385], [0.17, 7.824, 23.812], [5.095, 2.576, 22.002], [8.611, 6.388, 17.889], [6.571, 9.574, 23.384], [9.235, 7.826, 22.281], [6.512, 4.582, 19.62], [6.106, -0.061, 19.34], [3.997, 5.977, 18.045], [5.095, 6.075, 22.0], [3.982, 4.325, 22.293], [2.569, 9.582, 21.807], [3.677, 4.297, 20.104], [9.251, 0.184, 14.272], [2.819, 8.069, 13.619], [0.312, 3.555, 17.264], [0.522, 4.934, 14.152], [6.271, 2.417, 18.37], [0.903, 1.251, 14.207], [4.184, 4.297, 12.64], [1.428, 7.648, 19.288], [10.186, 8.521, 13.969], [5.635, 9.742, 11.053], [8.626, 9.914, 17.865], [6.498, 4.554, 13.74], [8.907, 4.724, 14.047], [7.515, 9.615, 15.929], [0.66, 8.258, 16.736], [8.003, 6.027, 15.788], [0.906, 2.251, 18.954], [0.501, 0.639, 16.692], [10.08, 0.686, 18.31], [3.74, 2.621, 18.036], [3.401, 8.186, 15.724]]}, "notes_on_the_results": {"known_limit": "Where our DFT code holds a lanthanide's 4f shell in the core, it uses pslibrary's PAW files with an added f projector. That projector was set by agreement with VASP, so a repeat in VASP isn't wholly independent. "}, "run_times": ["melt and quench of 2 cells with the learned potential PET-MAD, 64 runs (165 atoms): 1,990 to 5,839 s each on 4 vCPUs (AMD EPYC, Intel Xeon).", "r²SCAN relaxation in our DFT code, 128 runs (165 atoms): 114 to 1,464 s each on 16 vCPUs (AMD EPYC, Intel Xeon).", "HSE06 single point in our DFT code, 4 runs (165 atoms): 517 to 882 s each on 16 vCPUs (AMD EPYC)."]}